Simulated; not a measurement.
{"material": "amorphous SiO₂/largely crystalline HfO₂ with an oxide layer of 50% W and 50% Zr", "family": "dipole layers between amorphous silica and largely crystalline hafnia", "design": {"dopant": "W", "codopant": "Zr", "share": 50}, "added_cations_1e14_per_cm2": {"W": 3.63, "Zr": 3.63}, "method": "Learned potentials made this structure. NEP89 quenched the two films, and PET-MAD relaxed them, and then, with every mass set to 25 u, melted the middle of the stack at 5000 K, held it at 3200 K for 4.5 ps, cooled it to 1400 K in 9 ps and then to 100 K, and relaxed it. r²SCAN at 500 eV (PAW, Γ point, dipole correction) then relaxed it for up to 12 steps, towards 0.12 eV/Å. Atoms tagged 0 stayed where the potentials put them, and those tagged 2 moved as one body. The undoped stacks' and crystalline oxides' values were calculated beforehand in the DFT code, with the same PAW files. A threshold shift is the vacuum step of a blank, which is the same stack with a layer of HfO₂, less this stack's.", "check_against_measurements": "This method missed its check: for six elements, differences between mean shifts were 0.32 V off, where 0.25 was allowed and predicting no change gives 0.44. That supports a large change's direction, and not its size. The other quantities are unchecked. No measured shift was compared for W. No measured shift was compared for Zr.", "limits": "There is no silicon channel, gate metal or fixed charge, and the layer was put at the interface by hand. The potentials have no explicit long-range electrostatics. PET-MAD's energies favour large dipoles more than r²SCAN's do, so it probably exaggerates differences between layers. The slab's free faces can set its gap. The melt's height is fixed by an assumed volume for each oxide, which the added thickness mostly repeats.", "note": "This is one small glass. Its step scatters from glass to glass by 0.6 to 1.2 V, depending on the layer, so only the mean of many is a prediction. A state's shares are as the DFT code divides it among the atoms, and another division would give other shares.", "zero_of_the_shifts": "The blank only adds HfO₂ to HfO₂, which should shift nothing, yet its vacuum step lies 0.26 ± 0.05 V from that of the stack with no layer, for an unknown cause. So the zero of these shifts is unsure by about that much, and those from the blank were mostly more negative than the measured ones. This layer's mean shift is negative from the blank and positive from the stack with no layer, so the calculation doesn't show which way it moves a threshold.", "threshold_shift_of_all_cells_V": {"mean": -0.053, "standard_error": 0.065, "cells": 128, "mean_from_the_stack_with_no_layer": 0.211}, "r2SCAN": {"vacuum_step_hafnia_less_silica_eV": -0.831, "slab_gap_eV": 2.661, "highest_filled_state_shares": {"Si": 0.0, "O": 0.94, "Hf": 0.05, "Zr": 0.0, "W": 0.0}, "lowest_empty_state_shares": {"Si": 0.0, "O": 0.39, "Hf": 0.03, "Zr": 0.02, "W": 0.55}, "threshold_shift_V": -0.77, "largest_force_left_eV_per_angstrom": 0.118, "dopants": {"W": {"effective_coordination_number": 5.12, "oxygen_bond_angstrom": 1.87, "share_of_its_oxygens_on_Si": 0.0, "share_of_its_oxygens_on_Hf": 0.47}, "Zr": {"effective_coordination_number": 5.26, "oxygen_bond_angstrom": 2.077, "share_of_its_oxygens_on_Si": 0.19, "share_of_its_oxygens_on_Hf": 0.38}}, "Si_O_Si_bridges": 46, "oxygens_on_one_Si": 4, "O_O_bonds": 0}, "structure_from_the_learned_potentials": {"cell_angstrom": [10.5, 10.5, 30.0], "elements": "Si Si Si Si O Si O O O O O O O O Si O Si O O O O Si Si O Si O Si Si O Si O Si O O Si O O Si Si O Si O O O Si O Si O O O O O O O O Si O O O Si O O O O O O Si O O O Si O O O O Hf Hf Hf O O Hf O Hf O Hf O O Hf O O Hf Hf O O Hf Hf O O Hf Hf O O O O Hf O O Hf O Hf O O Hf O O O O O O O Hf O O O O Hf Hf O O O O O Hf Hf O O O O O O O O Hf Hf Zr O W O O O O O O W O O O W O O O O O Zr O O Zr W O Zr O O", "tags": "1011010101001010100110011001000000101001000111001101111100101101010111101222222221111221111221211111112211122121212122121112112122111222121222221111111111111111111111111111", "positions_angstrom": [[5.23, 10.394, 11.954], [0.029, 0.477, 6.281], [5.5, 2.94, 12.212], [2.033, 2.014, 10.08], [0.359, 4.674, 5.642], [9.524, 2.612, 11.061], [9.82, 3.483, 7.664], [8.976, 1.232, 11.747], [0.684, 6.24, 7.852], [4.273, 9.338, 12.79], [0.181, 1.954, 5.63], [3.672, 9.9, 7.934], [10.146, 7.526, 10.132], [10.15, 7.222, 5.653], [4.539, 3.776, 9.617], [7.643, 7.976, 5.731], [10.316, 6.164, 9.226], [6.54, 6.491, 7.529], [8.519, 3.264, 5.361], [6.847, 10.085, 12.03], [1.276, 8.733, 11.953], [5.299, 6.483, 8.541], [2.772, 0.63, 7.332], [6.897, 3.274, 12.951], [8.34, 10.244, 11.444], [7.267, 3.893, 7.584], [9.726, 9.904, 8.802], [3.152, 4.779, 13.417], [4.418, 3.445, 8.033], [9.18, 8.419, 6.158], [9.658, 9.838, 5.482], [4.358, 3.107, 6.462], [4.987, 6.878, 5.45], [2.139, 1.494, 8.56], [0.381, 4.991, 11.911], [1.559, 10.446, 6.49], [4.934, 10.306, 10.333], [0.732, 6.16, 6.222], [6.57, 6.749, 5.941], [5.253, 7.994, 9.14], [3.713, 6.039, 6.113], [9.44, 8.628, 7.777], [3.912, 6.239, 7.717], [5.602, 3.007, 10.568], [4.253, 9.243, 9.318], [3.064, 3.27, 10.21], [8.556, 4.02, 8.538], [9.779, 0.637, 7.726], [5.009, 1.401, 12.514], [10.359, 6.461, 12.483], [2.232, 6.563, 5.72], [0.503, 2.374, 10.428], [5.134, 5.325, 9.679], [9.199, 9.003, 12.118], [8.518, 3.126, 9.89], [10.307, 7.898, 11.719], [7.074, 5.351, 5.29], [8.817, 5.601, 8.861], [9.738, 3.838, 12.138], [9.993, 3.36, 6.053], [0.571, 5.183, 10.294], [2.326, 0.674, 11.036], [3.708, 4.437, 5.765], [0.592, 9.879, 9.638], [3.584, 1.677, 6.373], [1.732, 4.521, 12.624], [7.146, 3.866, 5.959], [4.368, 4.048, 12.624], [2.914, 8.703, 10.063], [8.48, 10.059, 9.828], [1.801, 9.678, 10.674], [5.812, 2.971, 5.729], [5.474, 0.638, 19.093], [0.752, 6.729, 24.657], [7.755, 6.728, 24.65], [4.255, 0.11, 23.179], [6.004, 2.774, 24.28], [7.754, 0.111, 23.181], [6.004, 4.245, 22.887], [9.507, 6.773, 22.694], [9.504, 2.774, 24.286], [9.634, 5.578, 19.092], [4.285, 9.558, 19.448], [6.157, 5.131, 15.102], [0.659, 9.688, 19.334], [6.006, 6.772, 22.694], [9.505, 4.245, 22.895], [7.959, 4.364, 19.149], [6.135, 8.383, 19.335], [4.21, 5.619, 21.06], [7.562, 8.65, 17.915], [7.755, 5.359, 23.176], [7.75, 3.922, 24.707], [0.757, 5.586, 21.067], [0.755, 5.361, 23.182], [7.542, 3.551, 14.828], [7.01, 2.552, 18.689], [7.976, 3.163, 20.813], [0.836, 4.276, 19.36], [2.738, 1.863, 20.522], [2.493, 0.302, 19.033], [3.099, 4.13, 14.884], [2.501, 1.525, 22.697], [2.503, 9.498, 22.896], [9.494, 1.693, 20.535], [9.829, 0.598, 18.765], [1.131, 9.811, 17.215], [0.752, 0.112, 23.182], [6.006, 1.522, 22.696], [5.81, 6.729, 20.569], [2.501, 6.776, 22.698], [2.43, 3.134, 18.78], [4.254, 5.36, 23.178], [7.258, 10.401, 17.239], [4.256, 6.726, 24.652], [4.212, 8.108, 20.868], [9.504, 9.496, 22.89], [4.255, 3.919, 24.705], [4.056, 0.244, 21.099], [6.005, 9.494, 22.89], [6.213, 1.856, 20.562], [7.814, 0.528, 21.026], [7.774, 5.987, 20.942], [0.754, 1.479, 24.657], [0.806, 2.849, 20.768], [9.653, 6.924, 20.56], [2.504, 2.773, 24.282], [5.15, 3.666, 17.222], [7.753, 9.17, 24.707], [0.751, 9.171, 24.708], [2.79, 8.046, 18.703], [6.236, 5.494, 18.953], [2.581, 6.932, 20.64], [2.503, 8.024, 24.284], [4.255, 9.168, 24.706], [0.755, 3.922, 24.71], [0.664, 8.323, 14.443], [7.755, 1.479, 24.656], [0.608, 0.292, 21.01], [4.254, 1.477, 24.651], [2.504, 4.246, 22.893], [9.504, 1.525, 22.7], [6.005, 8.022, 24.28], [9.503, 8.023, 24.28], [6.009, 1.536, 17.285], [3.963, 1.669, 16.602], [2.756, 0.253, 16.667], [6.411, 7.209, 16.94], [2.876, 7.617, 15.785], [0.86, 8.118, 20.621], [9.74, 3.103, 18.605], [4.04, 5.783, 17.109], [8.8, 8.147, 16.223], [10.4, 8.849, 15.949], [1.53, 1.881, 16.617], [9.849, 0.058, 15.698], [4.447, 2.789, 20.669], [5.968, 5.446, 16.873], [0.636, 7.498, 17.143], [3.255, 6.435, 13.375], [2.235, 5.769, 19.066], [9.186, 8.439, 19.205], [9.319, 2.941, 15.532], [2.832, 8.297, 13.801], [7.635, 4.574, 17.028], [6.656, 2.038, 15.469], [3.141, 3.642, 16.827], [2.338, 6.717, 17.305], [2.642, 10.18, 15.005], [10.055, 1.792, 16.909], [1.536, 5.084, 16.913], [4.108, 9.746, 17.272]]}, "structure_after_r2SCAN": {"cell_angstrom": [10.5, 10.5, 30.0], "elements": "Si Si Si Si O Si O O O O O O O O Si O Si O O O O Si Si O Si O Si Si O Si O Si O O Si O O Si Si O Si O O O Si O Si O O O O O O O O Si O O O Si O O O O O O Si O O O Si O O O O Hf Hf Hf O O Hf O Hf O Hf O O Hf O O Hf Hf O O Hf Hf O O Hf Hf O O O O Hf O O Hf O Hf O O Hf O O O O O O O Hf O O O O Hf Hf O O O O O Hf Hf O O O O O O O O Hf Hf Zr O W O O O O O O W O O O W O O O O O Zr O O Zr W O Zr O O", "tags": "1011010101001010100110011001000000101001000111001101111100101101010111101222222221111221111221211111112211122121212122121112112122111222121222221111111111111111111111111111", "positions_angstrom": [[5.29, 10.475, 11.899], [0.029, 0.477, 6.281], [5.574, 3.004, 12.105], [2.047, 2.033, 10.073], [0.359, 4.674, 5.642], [9.55, 2.636, 11.06], [9.82, 3.483, 7.664], [9.037, 1.248, 11.748], [0.684, 6.24, 7.852], [4.343, 9.416, 12.71], [0.181, 1.954, 5.63], [3.672, 9.9, 7.934], [10.148, 7.542, 10.11], [10.15, 7.222, 5.653], [4.547, 3.785, 9.601], [7.643, 7.976, 5.731], [10.309, 6.177, 9.214], [6.54, 6.491, 7.529], [8.519, 3.264, 5.361], [6.892, 10.144, 12.012], [1.296, 8.753, 11.872], [5.299, 6.483, 8.541], [2.772, 0.63, 7.332], [6.977, 3.396, 12.78], [8.385, 10.272, 11.447], [7.267, 3.893, 7.584], [9.726, 9.904, 8.802], [3.224, 4.88, 13.215], [4.418, 3.445, 8.033], [9.18, 8.419, 6.158], [9.658, 9.838, 5.482], [4.358, 3.107, 6.462], [4.987, 6.878, 5.45], [2.139, 1.494, 8.56], [0.411, 5.01, 11.869], [1.559, 10.446, 6.49], [4.988, 10.358, 10.28], [0.732, 6.16, 6.222], [6.57, 6.749, 5.941], [5.272, 8.002, 9.126], [3.713, 6.039, 6.113], [9.44, 8.628, 7.777], [3.912, 6.239, 7.717], [5.648, 2.981, 10.462], [4.296, 9.266, 9.308], [3.079, 3.28, 10.198], [8.556, 4.02, 8.538], [9.779, 0.637, 7.726], [5.076, 1.481, 12.465], [10.409, 6.48, 12.449], [2.232, 6.563, 5.72], [0.522, 2.405, 10.415], [5.134, 5.333, 9.679], [9.226, 9.016, 12.106], [8.532, 3.134, 9.893], [10.334, 7.917, 11.694], [7.074, 5.351, 5.29], [8.817, 5.601, 8.861], [9.768, 3.865, 12.133], [9.993, 3.36, 6.053], [0.57, 5.188, 10.255], [2.338, 0.691, 11.02], [3.708, 4.437, 5.765], [0.619, 9.88, 9.588], [3.584, 1.677, 6.373], [1.789, 4.533, 12.508], [7.146, 3.866, 5.959], [4.44, 4.13, 12.447], [2.964, 8.732, 10.062], [8.499, 10.079, 9.831], [1.826, 9.704, 10.62], [5.812, 2.971, 5.729], [5.545, 0.847, 18.833], [0.827, 6.974, 24.382], [7.83, 6.974, 24.375], [4.33, 0.355, 22.904], [6.079, 3.02, 24.005], [7.829, 0.357, 22.906], [6.079, 4.49, 22.612], [9.582, 7.019, 22.419], [9.578, 3.019, 24.012], [9.708, 5.784, 18.82], [4.366, 9.758, 19.186], [6.199, 5.312, 14.833], [0.686, 9.908, 19.083], [6.081, 7.018, 22.419], [9.58, 4.49, 22.621], [8.041, 4.565, 18.838], [6.197, 8.583, 19.059], [4.294, 5.84, 20.778], [7.616, 8.828, 17.631], [7.83, 5.605, 22.902], [7.825, 4.167, 24.432], [0.826, 5.81, 20.792], [0.83, 5.607, 22.908], [7.675, 3.771, 14.631], [7.104, 2.738, 18.403], [8.042, 3.401, 20.525], [0.902, 4.476, 19.092], [2.811, 2.067, 20.258], [2.558, 0.479, 18.738], [3.197, 4.299, 14.701], [2.576, 1.77, 22.422], [2.578, 9.743, 22.621], [9.557, 1.926, 20.262], [9.867, 0.815, 18.503], [1.153, 9.983, 16.978], [0.827, 0.357, 22.908], [6.081, 1.767, 22.422], [5.886, 6.938, 20.294], [2.576, 7.021, 22.424], [2.511, 3.309, 18.551], [4.329, 5.606, 22.903], [7.309, 10.565, 16.98], [4.331, 6.972, 24.378], [4.288, 8.327, 20.61], [9.578, 9.742, 22.616], [4.33, 4.165, 24.43], [4.107, 0.452, 20.818], [6.08, 9.739, 22.615], [6.292, 2.081, 20.291], [7.887, 0.761, 20.756], [7.848, 6.223, 20.667], [0.829, 1.725, 24.383], [0.863, 3.071, 20.507], [9.722, 7.134, 20.285], [2.579, 3.019, 24.008], [5.236, 3.827, 16.956], [7.828, 9.416, 24.432], [0.826, 9.417, 24.433], [2.904, 8.199, 18.425], [6.324, 5.703, 18.66], [2.661, 7.148, 20.38], [2.578, 8.27, 24.009], [4.33, 9.414, 24.432], [0.83, 4.167, 24.435], [0.698, 8.411, 14.234], [7.83, 1.724, 24.382], [0.684, 0.519, 20.735], [4.328, 1.723, 24.377], [2.579, 4.492, 22.619], [9.579, 1.77, 22.425], [6.08, 8.268, 24.005], [9.578, 8.268, 24.005], [6.069, 1.725, 17.024], [4.034, 1.828, 16.314], [2.815, 0.42, 16.449], [6.451, 7.399, 16.635], [2.957, 7.731, 15.543], [0.936, 8.327, 20.318], [9.817, 3.309, 18.322], [4.104, 5.947, 16.877], [8.861, 8.313, 15.973], [10.453, 9.027, 15.707], [1.6, 2.055, 16.381], [9.921, 0.233, 15.405], [4.518, 2.991, 20.416], [6.008, 5.641, 16.597], [0.711, 7.657, 16.902], [3.296, 6.522, 13.104], [2.331, 5.938, 18.832], [9.248, 8.646, 18.928], [9.483, 3.193, 15.275], [2.877, 8.368, 13.626], [7.707, 4.777, 16.724], [6.874, 2.222, 15.279], [3.22, 3.79, 16.615], [2.382, 6.869, 17.087], [2.644, 10.32, 14.802], [10.122, 1.977, 16.625], [1.587, 5.223, 16.722], [4.184, 9.91, 17.004]]}, "run_times": ["melt and quench of 2 cells with the learned potential PET-MAD, 64 runs (172 atoms): 2,809 to 6,011 s each on 4 vCPUs (AMD EPYC, Intel Xeon).", "r²SCAN relaxation, 128 runs (172 atoms): 131 to 934 s each on 16 vCPUs (AMD EPYC, Intel Xeon).", "HSE06 single point, 4 runs (172 atoms): 763 to 1,164 s each on 16 vCPUs (Intel Xeon)."]}